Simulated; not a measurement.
{"formula": "SnNb(PO4)3", "space_group": "R3c", "property": "Bader charges", "method": {"name": "r²SCAN, with Bader's analysis of the density", "program": "our DFT code", "known_error": "In our tests on over 100 crystals, our DFT code's and VASP's mean charges of an element differed by 0.01 e in the median, and by about 0.3 e at most, in perchlorates, where our DFT code's match a calculation with all the electrons."}, "notes": ["Sites are numbered by element in the order of the structure's list, and are given only where an element's atoms differ by 0.05 e or more.", "A Bader charge is not an oxidation state: in a salt it's usually smaller, and in an alloy it also counts how the atoms share the space.", "Our own script averages the atoms' charges, and gives any maximum of the density on a bond between two like atoms of a non-metal or metalloid to those atoms.", "The values leave out spin–orbit coupling.", "The remaining notes are on the crystal's structure and ground state.", "In a wide-gap oxide of Ti, V, Nb, Ta, Mo or W, the gap in r²SCAN is typically 0 to 15% below the measured edge of absorption, by our tests."], "structure": {"cell": {"a": 8.679, "c": 22.461}, "sites": [["Sn", "6a", 0, 0, -0.0006], ["Nb", "6a", 0, 0, 0.2125], ["P", "18b", 0.0028, 0.2862, 0.1044], ["O", "18b", 0.0368, 0.2013, 0.7609], ["O", "18b", 0.0392, 0.209, 0.0493], ["O", "18b", 0.1575, 0.4716, 0.1132], ["O", "18b", 0.1666, 0.4689, 0.8259]], "relaxed_in": "r²SCAN", "starting_structure": "a calculated one from the Materials Project"}, "values": {"mean_charges_e": {"Sn": 2.84, "Nb": 3.03, "P": 3.93, "O": -1.47}, "charges_of_unlike_sites_e": {"O1": -1.41, "O2": -1.52, "O3": -1.5, "O4": -1.45}, "mean_basin_volumes_Å3": {"Sn": 9.1, "Nb": 8.9, "P": 2.8, "O": 16.5}}, "ground_state": {"method": "r²SCAN", "program": "our DFT code", "energy_above_hull_meV_per_atom": 0, "magnetic_order": "none"}, "notes_on_the_results": {"notes": ["The basins leave out 8% of the cell, where the density is under 0.001 electrons per bohr³."]}, "run_times": {"this_property": ["Our DFT code, r²SCAN single point with Bader charges (34 atoms, 108 k-points): 26 s on 16 vCPUs (AMD EPYC)."]}}